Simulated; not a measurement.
{"fragment": "SiO", "formula": "SiO", "face": "Al₃Ta(110)", "about": "Part of a survey of atoms and small clusters of C, B, Si and P, some with N or O, which a precursor or co-reactant might leave in the thermal atomic layer deposition of Al3Ta on itself. The slab was cut from the crystal at rev-vdW-DF2's lattice (a = 3.846, c = 8.550 Å), and is 8.1 Å thick, with its lowest 57% of atoms held and Al outermost. In rev-vdW-DF2 it had the lowest surface energy of 23 endings of 9 low-index faces that aren't polar, each in its smallest cell, at chemical potentials midway between those of the film's equilibria with its two neighbouring solids. In rev-vdW-DF2's tests of this slab with Cl, CO and an adatom, a finer k-mesh than the energies' moved an energy of adsorption by up to 0.01 eV (0.7%), a wider cell (where the site was the same) by 0.01 eV (0.6%), and more held layers by 0.04 eV (2.3%), where the percentages are of those energies' mean size.", "method": "Plane-wave PAW DFT. rev-vdW-DF2 made the structures and vibrations, from starts that learned potentials proposed, and r²SCAN+rVV10, optB88-vdW and RPBE are single points on those structures. optB88-vdW is close kin to rev-vdW-DF2, so their agreement shows little, and RPBE has no dispersion, so it binds large fragments too weakly. A star marks what is adsorbed. Each fragment is alone in its cell on a clean face, where a film that grows is crowded and rough. Energies are electronic, with no zero-point energy unless they say so. The slab is Al66Ta18, with its lowest 48 atoms held, in a cell of 1.40 nm² by 22.5 Å, with a dipole correction. Its k-mesh is 2×2 shifted for structures and 3×3 for energies, which are extrapolated from a Gaussian smearing of 0.2 eV. Each energy had a search for lower electronic states. rev-vdW-DF2's also tested for a magnet, and the other methods have spin only where it found one. Free molecules and solids were relaxed in rev-vdW-DF2 too, in cells and meshes of their own, and each method has one cutoff for them and the slab. Atoms count as bonded within 1.22 times the sum of their covalent radii plus 0.1 Å, and hollows of different stacking aren't told apart. Wavenumbers are with the slab held still, so by the reduced mass the stretch of a bond to one of its atoms is too low, by up to about half where that atom is much the lighter.", "search": "The learned potential PET-MAD relaxed 40 starts, which were made by docking it at random sites. It then tried 16 changes to the lowest. Another learned potential relaxed 48 more starts. DFT relaxed 5 of the proposed structures.", "known_errors": ["Against 9 binding energies of H, O and small molecules on Ru, Rh and Ir, derived from measurements, the mean absolute error was 0.33 eV (29% of the mean size) in rev-vdW-DF2, 0.49 (43%) in r²SCAN+rVV10, 0.33 (29%) in optB88-vdW and 0.29 (25%) in RPBE. In rev-vdW-DF2, all of them were too strong. RPBE's error is mostly that of NH₃ and two alkanes, which it binds too weakly or not at all. In rev-vdW-DF2, 7 differences between them of over 0.2 eV (0.61 on average) were 25% off, and 100% had the right sign. So rev-vdW-DF2 missed our pass mark (0.2 eV and 25%, with differences under 50% off and 85% right in sign). Trends between faces are barely tested. No measured case had a halogen, a precursor or a large ligand, or was on Mo or a compound.", "No measured case had B, Si, P, a bare cluster or a C–C scission, and the error in an energy of formation grows with each atom.", "A random 75 early fragments were searched again, about three times as hard and from another seed. In rev-vdW-DF2 that found a state over 0.1 eV lower (3% of a mean formation energy) in 6 of them, by at most 0.8 eV. The larger ones among them had had about 50 to 65 starts on PET-MAD, where later ones have 112."], "first_starts_that_became_something_else_on_PET-MAD": {"O* + Si*": 3}, "adsorption_energy_eV": {"reaction": "SiO(g) → SiO*", "rev-vdW-DF2": -2.2, "r²SCAN+rVV10": -2.51, "optB88-vdW": -2.13, "RPBE": -1.66, "range": "0.85 eV, 40% of their mean size (0.38 eV without RPBE)", "signs": "agree"}, "formation_energy_eV": {"reaction": "H2O(g) + SiH4(g) → SiO* + 3 H2(g)", "rev-vdW-DF2": -0.89, "r²SCAN+rVV10": -0.76, "optB88-vdW": -0.9, "RPBE": -0.31, "range": "0.59 eV, 83% of their mean size (0.14 eV without RPBE)", "signs": "agree"}, "desorption": {"about": "Whole, by detailed balance with an ideal gas, assuming that every collision sticks with no barrier, on 15 sites a nm². It may react sooner. The adsorbate's atoms vibrate harmonically on a rigid slab, with imaginary modes and those under 50 cm⁻¹ raised to that, which understates the entropy of what is loosely bound.", "°C": [200, 300, 400], "rev-vdW-DF2_zero_point_change_on_adsorbing_eV": 0.03, "free_energy_of_adsorption_at_10_Pa_eV": {"rev-vdW-DF2": [-0.98, -0.74, -0.49], "r²SCAN+rVV10": [-1.29, -1.04, -0.8], "optB88-vdW": [-0.91, -0.67, -0.42], "RPBE": [-0.44, -0.2, 0.05]}, "log10_rate_constant_per_s": {"rev-vdW-DF2": [-6.4, -2.4, 0.3], "r²SCAN+rVV10": [-9.7, -5.1, -2.0], "optB88-vdW": [-5.7, -1.8, 0.8], "RPBE": [-0.6, 2.3, 4.4], "range": [9.1, 7.4, 6.4], "range_without_RPBE": [4.0, 3.3, 2.8]}}, "in_rev-vdW-DF2": {"bonded": "O to 2 Al; Si to 3 Al and 1 Ta", "bonds_to_the_slab_Å": {"O1–Al(s)": [1.89, 1.93], "Si2–Al(s)": [2.5, 2.61, 2.69], "Si2–Ta(s)": [2.81]}, "own_bonds_Å": {"O1–Si2": 1.8}, "bader_charge_e": -1.87, "bader_charges_e": {"O1": -1.75, "Si2": -0.12}, "work_function_eV": {"clean": 4.01, "with_it": 4.18}, "d_band_centre_of_the_bonded_atoms_when_clean_eV": 0.47, "largest_move_of_a_slab_atom_Å": 0.24, "wavenumbers_cm-1": "134 169 233 309 393 519", "poses_and_their_eV_above_it_on_the_structures_mesh": [["O to 2 Al; Si to 3 Al and 1 Ta", 0.0], ["O to 1 Al; Si to 3 Al and 1 Ta", 0.04], ["O to 2 Al and 1 Ta; Si to 2 Al and 1 Ta", 0.15]], "structure_Å": "O1 0.00 0.00 1.21; Si2 -0.97 1.52 1.15; Al(s) -1.23 -0.84 0.06; Al(s) 1.47 -0.58 0.12; Ta(s) -2.51 1.46 -1.20; Al(s) 0.22 1.55 -1.27; Al(s) -1.15 3.76 0.07"}, "run_times": ["a search for a fragment's poses with the learned potential PET-MAD (86 atoms): 105 s on 16 vCPUs (AMD EPYC).", "relaxations with a learned potential, and not DFT (86 atoms): 2 s on one shared H100.", "rev-vdW-DF2 relaxation of a slab, 6 runs (84 to 86 atoms): 35 to 345 s each on 16 vCPUs (AMD EPYC, Intel Xeon).", "rev-vdW-DF2 single point on a slab, with a search for lower electronic states, 4 runs (84 to 86 atoms): 15 to 285 s each on 16 vCPUs (AMD EPYC, Intel Xeon).", "r²SCAN+rVV10 single point on a slab, with a search for lower electronic states, 2 runs (84 to 86 atoms): 89 to 287 s each on 16 vCPUs (AMD EPYC, Intel Xeon).", "optB88-vdW single point on a slab, with a search for lower electronic states, 2 runs (84 to 86 atoms): 43 to 45 s each on 16 vCPUs (AMD EPYC).", "RPBE single point on a slab, with a search for lower electronic states, 2 runs (84 to 86 atoms): 25 to 158 s each on 16 vCPUs (AMD EPYC, Intel Xeon).", "rev-vdW-DF2 force constants of an adsorbate by finite differences in the DFT code (86 atoms): 211 s on 16 vCPUs (AMD EPYC)."]}